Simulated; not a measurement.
{"formula": "Ge", "space_group": "Pbcm", "property": "spin–orbit splittings at the band edges", "method": {"name": "r²SCAN with spin–orbit coupling", "program": "dft", "known_error": "In our tests on 11 semiconductors with no atom heavier than tellurium, r²SCAN's split-off energies were typically 5% under the measured ones (in Carrier and Wei, arXiv:cond-mat/0403409), while its gaps are usually too narrow, and its spin splittings have had only one test against measurement (Sakano et al., arXiv:1205.3005)."}, "notes": ["The bands, and so the gap, were made self-consistent with spin–orbit coupling, with no atom moved.", "The crystal has an inversion, which with time reversal keeps every level twofold, so no band's spins are split."], "caution": "The crystal's structure or ground state is in some doubt; see the notes after the results.", "values": {"r²SCAN_gap_without_the_coupling_eV": 0.55, "r²SCAN_gap_with_the_coupling_eV": 0.53, "valence_top_at": "Γ", "conduction_bottom_at": "Γ", "valence_spin_splitting_meV": 0, "valence_spin_splitting_coefficient_α_eV_Å": 0, "conduction_spin_splitting_meV": 0, "conduction_spin_splitting_coefficient_α_eV_Å": 0}, "structure": {"cell": {"a": 8.199, "b": 11.79, "c": 7.788}, "sites": [["Ge", "4c", 0.1542, 0.25, 0], ["Ge", "4d", 0.3314, 0.2211, 0.25], ["Ge", "4d", 0.4346, 0.5836, 0.25], ["Ge", "4d", 0.4843, 0.8869, 0.25], ["Ge", "8e", 0.0249, 0.5872, 0.5852], ["Ge", "8e", 0.3011, 0.6472, 0.5116]], "relaxed_in": "r²SCAN", "starting_structure": "a calculated one from the Open Quantum Materials Database"}, "ground_state": {"method": "r²SCAN", "program": "dft", "energy_above_hull_meV_per_atom": 67, "magnetic_order": "none"}, "notes_on_the_results": {"notes": ["Without the coupling, neither edge is a threefold level that lies clear of the other bands, so no split-off energy is given.", "The remaining notes are on the crystal's structure and ground state.", "Another structure of this formula, a measured one (COD 9011999) in space group Fd-3m, lies 66 meV per atom below the crystal.", "At its size, the gap in r²SCAN is typically 20 to 40% too narrow, by our tests, and can be under half the real one."]}, "run_times": {"this_property": ["r²SCAN+SOC single point with band energies (32 atoms, 24 k-points, with a search for the band edges over many further k-points): 63 s on 16 vCPUs (Intel Xeon)."]}}